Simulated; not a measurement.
{"formula": "HfMo2", "space_group": "Fd-3m", "property": "phonon-limited electrical resistivity", "method": {"name": "Harmonic phonons and their coupling to the electrons by linear response in PBEsol, with spin–orbit coupling, and then the Boltzmann equation, whose result our own script scales to the converged plasma energy", "program": "dft", "known_error": "In our tests on 16 heavy metals it gave 0.6 to 1.3 times the measured resistivities, and typically 0.85 times."}, "notes": ["The mesh of phonons stands for a supercell 13 Å wide. The electrons' smearing of 0.4 eV, with which the phonons were calculated, can hide a weak charge-density wave. For the sums over the Fermi surface, the phonons and their coupling were interpolated onto a much denser mesh.", "The wire is a square one along an edge of the cubic cell, whose walls scatter every electron diffusely. Wires in other directions may differ: in our two tests on cubic metals, they gave up to 7% more in NiAl, and about twice as much in ReO₃.", "In our tests on 19 superconductors, which were without spin–orbit coupling, λ in PBEsol missed the value inferred from experiment by a factor of 1.4 on average.", "It's in PBEsol since we don't run r²SCAN's linear response with spin–orbit coupling."], "caution": "Some of these results are doubtful; see the notes after them.", "values": {"resistivity_300K_microohm_cm": 12, "resistivity_rise_300K_percent_per_K": 0.37, "resistivity_77K_microohm_cm": 1.6, "resistivity_of_8nm_wire_along_best_of_three_axes_300K_microohm_cm": 28, "current_weighted_mean_free_path_300K_nm": 10, "drude_lifetime_300K_fs": 15, "electronic_thermal_conductivity_by_wiedemann_franz_300K_W_per_m_K": 60, "plasma_energy_eV": 5.1, "root_mean_square_fermi_speed_1e6_m_per_s": 0.59, "states_of_both_spins_at_fermi_level_per_eV_per_atom": 0.5, "electron_phonon_coupling_lambda": 0.28, "transport_electron_phonon_coupling": 0.28, "phonon_energy_below_which_half_of_the_transport_coupling_lies_meV": 22, "phonon_energy_below_which_half_of_the_resistivity_at_77K_lies_meV": 17}, "structure": {"origin_choice": 2, "cell": {"a": 7.551}, "sites": [["Hf", "8a", 0.125, 0.125, 0.125], ["Mo", "16d", 0.5, 0.5, 0.5]], "relaxed_in": "r²SCAN", "starting_structure": "a measured one from the Crystallography Open Database"}, "ground_state": {"method": "r²SCAN", "program": "dft", "energy_above_hull_meV_per_atom": 0, "magnetic_order": "none"}, "notes_on_the_results": {"notes": ["The values aren't for the structure given, but for the one to which it relaxes again in PBEsol without spin–orbit coupling, where its volume is 2.2% smaller.", "In μΩ cm, the resistivity is 1207 times the transport coupling, λ_tr, over the square of the plasma energy in eV, times 0.94 for how fully 300 K excites the phonons, and times 0.99 for the rest: the current favours the states that scatter least, and the bands change within kT of the Fermi level. The rise with temperature and the value at 77 K are by Ziman's formula, which at 77 K lay 10 to 80% above the full Boltzmann equation in our tests.", "The mean free path isn't scaled to the converged plasma energy, and its convergence with the mesh for the Fermi surface wasn't checked. With an eighth of the points on the mesh for the Fermi surface, the resistivity comes out within 1%, and the wire's differs by under 1%. The full mesh's density of states is within 3% of the converged one. The phonons' own mesh wasn't refined. At q = (0.5, 0.5, 0.5) in the reciprocal axes of the cell that is given, where a distortion would double the primitive cell, the phonons are merely interpolated, so an instability there could be missed."]}, "run_times": {"this_property": ["PBEsol single point, 2 runs (6 atoms): 4 s (5×5×5 k-mesh) and 6 s (1,024 k-points) on 4 vCPUs (AMD EPYC).", "PBEsol relaxation (6 atoms, 7×7×7 k-mesh, 5 steps): 7 s on 4 vCPUs (AMD EPYC).", "PBEsol+SOC DFPT electron–phonon coupling with its ground state, Boltzmann resistivity and Eliashberg equations (6 atoms, 432 k-points, 16-point q-mesh, 8,192-point fine k- and q-mesh): 31 min on 60 vCPUs (Intel Xeon).", "Together these used 31 vCPU-hours."]}}